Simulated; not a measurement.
{"formula": "CdZnTe2", "space_group": "R3m", "property": "surface energy and band edges", "of": {"face": "(0 1 -1 8)", "terminations": ["Te, with CdZnTe at 0.14 Å beneath it as cut", "CdZnTe, with Te at 0.14 Å beneath it as cut"]}, "method": {"name": "r²SCAN+rVV10 on a slab, with HSE06 for the band edges that are marked so", "program": "dft", "known_error": "In our tests on ten faces, ionisation energies were on average 0.4 eV off in HSE06 and 0.8 in r²SCAN, and up to 1.1 and 1.7 too low (MgO), and seven faces' affinities 0.3 and 0.4 eV off on average, and up to 0.9 and 1.2; the surface energy is untested."}, "notes": ["The cut breaks 3.6 Cd–Te (2.78 to 2.81 Å) and 3.6 Zn–Te (2.63 to 2.69 Å) bonds per nm², for the two new faces together.", "The slab's two sides differ, so its energy and stress are their means, and any pair of numbers is in the order of the terminations.", "The slab is bare and stoichiometric. A learned potential (PET-OMat) chose its cut and starting positions, from which r²SCAN+rVV10 relaxed it, with its middle held. A reconstruction may have been missed.", "The remaining notes are on the crystal's structure and ground state.", "The gap in r²SCAN+rVV10 is typically 20 to 30% too narrow, by our tests.", "With spin–orbit coupling a gap in r²SCAN+rVV10 is usually too narrow, so it needn't be nearer the real one than the gap without."], "values": {"mean_surface_energy_J_per_m2": 0.38, "ionisation_energy_eV": [5.42, 5.26], "electron_affinity_eV": [4.19, 4.02], "ionisation_energy_hse06_eV": [5.66, 5.5], "electron_affinity_hse06_eV": [3.97, 3.81], "mean_tensile_surface_stress_averaged_over_directions_N_per_m": 0.3, "outer_atoms_move_out_from_slab_middle_A": [{"Te": 0.34}, {"Zn": -0.68, "Cd": -0.54, "Te": 0.05}]}, "structure": {"cell": {"a": 4.446, "c": 21.933}, "sites": [["Cd", "3a", 0, 0, 0], ["Zn", "3a", 0, 0, 0.4977], ["Te", "3a", 0, 0, 0.128], ["Te", "3a", 0, 0, 0.6176]], "relaxed_in": "r²SCAN+rVV10", "starting_structure": "a calculated one from the Alexandria database", "slab": {"atoms": 40, "thickness_A": 22.3, "surface_cell": {"a": 4.45, "b": 12.61, "gamma": 90.0}}}, "ground_state": {"method": "r²SCAN+rVV10", "program": "dft", "energy_above_hull_meV_per_atom": 21, "magnetic_order": "none"}, "notes_on_the_results": {"notes": ["The values leave out spin–orbit coupling, which takes the crystal's gap from 1.24 to 0.97 eV, and can move both band edges.", "The remaining notes are on the crystal's structure and ground state.", "Another structure of this formula, one from the Materials Project in space group I-42d, lies 18 meV per atom below the crystal."]}, "run_times": {"this_property": ["The learned potential PET-OMat, first guess at the structure, which DFT may not use (4 atoms): 10 s on 4 vCPUs (AMD EPYC).", "The learned potential PET-OMat, screening and relaxations of candidate slabs, 3 runs (at most 128 atoms): from 41 s (1 face) to 1.7 min (12 faces) on 16 vCPUs (Intel Xeon), summing to 3.2 min.", "r²SCAN+rVV10 relaxation in a fixed cell, 6 runs (cell with vacuum): from 32 s (28 atoms, 9 k-points, 4 steps) to 86 s (56 atoms, 4 k-points, 6 steps) on 16 vCPUs (AMD EPYC), summing to 6.0 min.", "r²SCAN+rVV10 single point, 9 runs (cell with vacuum): from 22 s (28 atoms, 9 k-points) to 86 s (56 atoms, 9 k-points) on 16 vCPUs (AMD EPYC), summing to 7.6 min.", "r²SCAN+rVV10 single point, 5 runs: from 10 s (4 atoms, 99 k-points) to 42 s (28 atoms, 4 k-points, cell with vacuum) on 4 vCPUs (AMD EPYC), summing to 2.1 min.", "r²SCAN+rVV10 single point with band energies, 3 runs (cell with vacuum): from 92 s (40 atoms, 10 k-points, bands at 21 k-points) to 5.8 min (56 atoms, 9 k-points, bands at 20 k-points) on 16 vCPUs (AMD EPYC), summing to 9.0 min.", "r²SCAN+rVV10 single point with band energies, 2 runs (4 atoms, bands at 1 k-point): 8 s (64 k-points) and 9 s (108 k-points) on 4 vCPUs (AMD EPYC).", "HSE06 single point (4 atoms, 108 k-points): 19 s on 16 vCPUs (Intel Xeon).", "HSE06 single point, 3 runs (cell with vacuum): from 7.6 min (28 atoms, 3 k-points) to 63 min (40 atoms, 4 k-points) on 16 vCPUs, summing to 95 min.", "Together these used 32 vCPU-hours.", "These runs were for 3 cuts of its faces together."]}}